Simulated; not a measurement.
{"formula": "Cu6GaO8Br", "space_group": "Fm-3m", "property": "relaxed structure and formation energy", "method": {"name": "r²SCAN", "program": "dft", "known_error": "On oxides and halides in our tests, it missed measured formation enthalpies by 0.07 eV per atom and volumes by 1% on average. Its competing phases and elements may have used any of our builds. Put on one zero, their energies agreed within 0.13 meV per atom in nine of ten, but about one magnetic run in fifty ended in another state."}, "notes": ["A learned potential took the relaxation's first steps, and DFT finished it. No distortion of lower symmetry was looked for, except any that an order of spins or orbitals brings, so the crystal may be unstable against one.", "The hull is built from a list of measured and predicted phases of these elements, in the same method. Most of those were relaxed by a learned potential and then loosely by DFT, which in a few left the potential's cell as it was.", "In our tests the cohesive energies of 22 transition metals missed by 0.4 eV per atom on average, and a compound carries its elements' errors in proportion.", "The formation energy is relative to fcc Cu, α-Ga, solid Br₂ and O₂ molecules.", "Our list of phases has no other structure of this formula, so none was compared.", "Its gap is called direct or indirect in the zone of the magnetic cell, which is twice as large as the crystal's primitive cell and folds its bands.", "r²SCAN can choose the wrong magnetic order, or give one to a crystal that really has none."], "caution": "Some of these results are doubtful; see the notes after them.", "structure": {"cell": {"a": 8.995}, "sites": [["Cu", "24d", 0, 0.25, 0.25], ["Ga", "4a", 0, 0, 0], ["Br", "4b", 0.5, 0.5, 0.5], ["O", "32f", 0.1388, 0.1388, 0.1388]], "relaxed_in": "r²SCAN", "before_relaxation": {"source": "a guess, made by putting other elements into a structure that a learned potential had relaxed, and scaling its cell", "space_group": "Fm-3m", "cell": {"a": 8.978}, "sites": [["Cu", "24d", 0, 0.25, 0.25], ["Ga", "4a", 0, 0, 0], ["Br", "4b", 0.5, 0.5, 0.5], ["O", "32f", 0.1392, 0.1392, 0.1392]]}}, "values": {"formation_energy_eV_per_atom": -0.933, "energy_above_hull_meV_per_atom": 0, "cohesive_energy_eV_per_atom": 4.07, "band_gap_eV": 0.1, "gap_is_direct": false, "least_direct_gap_eV": 0.15, "density_g_per_cm3": 6.01, "volume_Å3_per_atom": 11.37, "magnetic_order": "antiferromagnetic", "kind_of_order_is_decided_in_this_method": false, "net_moment_μB_per_formula_unit": 0.0, "dimensions_of_bonding": 3, "is_polar": false, "nearest_neighbours_Å": {"Cu–O": 1.89, "Ga–O": 2.16, "Cu–Br": 3.18}, "neighbours": {"Cu": "4 O at 1.89 Å, 2 Ga at 3.18 Å, 8 Cu at 3.18 Å and 2 Br at 3.18 Å", "Ga": "8 O at 2.16 Å [GaO₈ cube]", "Br": "12 Cu at 3.18 Å", "O": "3 Cu at 1.89 Å and 1 Ga at 2.16 Å"}, "lowest_mixture_of_other_formulas": [{"formula": "CuO", "space_group": "C2/c", "share_of_atoms": 0.562, "formation_energy_eV_per_atom": -0.771, "structure_is_from": "the Materials Project"}, {"formula": "Cu3O4", "space_group": "P2_1/c", "share_of_atoms": 0.219, "formation_energy_eV_per_atom": -0.668, "structure_is_by_analogy": true}, {"formula": "Ga2O3", "space_group": "C2/m", "share_of_atoms": 0.156, "formation_energy_eV_per_atom": -2.087, "structure_is_from": "the Materials Project"}, {"formula": "Br2", "share_of_atoms": 0.062}], "energy_above_that_mixture_meV_per_atom": -27}, "notes_on_the_results": {"notes": ["The lowest orders lie so close that the rougher and the final runs rank them differently, so the kind of order isn't decided.", "Through its 2 Br and 4 O, Cu shares edges with 8 Cu and 2 Ga, and corners with 14 Cu (Cu–Br–Cu 90 to 180°). Through its 8 O, Ga shares edges with 12 Cu.", "In its magnetic order, a distortion strains the crystal by up to 1.3% and shifts atoms by up to 0.08 Å, which is averaged out in the structure that is given. Before that averaging, 2/3 of Cu has 4 O (1 at 1.87, 1 at 1.88 and 2 at 1.89 Å), 1/6 has 4 O (2 at 1.85 and 2 at 1.86 Å) and 1/6 has 4 O (3 at 1.92 and 1 at 1.93 Å).", "Without a U, the gap in r²SCAN of a compound with moments on an open d shell can be several times too narrow."]}, "run_times": {"relaxation_and_ground_state": ["The learned potential PET-MAD, first guess at the structure, which DFT may not use (16 atoms): 13 s on 4 vCPUs (AMD EPYC).", "r²SCAN single point, 6 runs (16 atoms): from 8 s to 23 s (both of those: 5×5×5 k-mesh, spin-polarised, light settings) on 4 vCPUs, summing to 87 s.", "r²SCAN single point, 7 runs (32 atoms, 64 k-points, spin-polarised, light settings): 8 to 35 s each on 16 vCPUs, summing to 2.2 min.", "r²SCAN relaxation, 9 runs (spin-polarised): from 10 s (16 atoms, 8×8×8 k-mesh, 2 steps) to 6.6 min (32 atoms, 108 k-points, 10 steps) on 16 vCPUs (Intel Xeon), summing to 15 min.", "r²SCAN single point with band energies, 2 runs (32 atoms, 256 k-points, spin-polarised): 2.0 min (bands at 40 k-points) and 2.9 min (bands at 102 k-points) on 16 vCPUs (Intel Xeon).", "Together these used 6.1 vCPU-hours."]}}